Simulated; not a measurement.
{"formula": "CaLaGaO4", "space_group": "Pnma", "property": "spontaneous polarisation and its reversal", "method": {"name": "the symmetry of the structure as r²SCAN relaxed it, within 0.03 Å", "program": "dft", "known_error": "A shallow polar well can be lost in this method, as that of SbSI, a real ferroelectric, was in our tests."}, "notes": ["The remaining notes are on the crystal's structure and ground state.", "A measured crystal that otherwise matches it is reported with a distortion to a lower symmetry, which the calculated one lacks.", "The gap in r²SCAN is typically 20 to 30% too narrow, by our tests."], "caution": "The crystal's structure or ground state is in some doubt; see the notes after the results.", "structure": {"cell": {"a": 11.805, "b": 6.864, "c": 5.343}, "sites": [["Ca", "4a", 0, 0, 0], ["La", "4c", 0.2201, 0.25, 0.4874], ["Ga", "4c", 0.4107, 0.25, 0.9315], ["O", "4c", 0.0521, 0.25, 0.7263], ["O", "4c", 0.4098, 0.25, 0.271], ["O", "8d", 0.1611, 0.54, 0.2704]], "relaxed_in": "r²SCAN", "starting_structure": "a measured one from the Crystallography Open Database"}, "values": {"spontaneous_polarisation_μC_per_cm2": 0}, "ground_state": {"method": "r²SCAN", "program": "dft", "energy_above_hull_meV_per_atom": 0, "magnetic_order": "none"}, "notes_on_the_results": {"notes": ["The polar starting structure relaxes into one that isn't polar, and so has nothing to reverse.", "The remaining notes are on the crystal's structure and ground state.", "The crystal's relaxation began in space group Pna2_1 with 28 atoms in the primitive cell, and ended within 0.03 Å of the higher symmetry of space group Pnma.", "Learned potentials relaxed some other structures of this formula and put them higher, and DFT didn't calculate them, so one may still be lower."]}}